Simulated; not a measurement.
{"formula": "KF", "space_group": "Fm-3m", "property": "the optical frequencies, with the atoms that move in each", "method": {"name": "lattice dynamics at Γ, starting from the crystal as relaxed in LDA", "program": "our DFT code", "run_in": "LDA", "as_run": ["Our DFT code calculated the vibrations at Γ by perturbation theory in LDA, for the relaxed crystal."], "in_general": "The harmonic frequencies at the zone centre of the primitive cell are calculated in the ground state's own method and magnetic order, for a metal or an insulator. They leave out the longitudinal shift, anharmonicity and the rest of the zone, so they can't show that a crystal is stable. Against 15 or more crystals' measurements, r²SCAN's and HSE06's highest frequency was typically 2 or 3% off, more if soft. Our DFT code gives the force constants, or VASP the forces on displaced atoms, from which our own scripts take them. The scripts impose the crystal's symmetry and the acoustic sum rule, and find the modes."}, "notes": ["Our DFT code calculated the vibrations at Γ by perturbation theory in LDA, for the relaxed crystal."], "values": {"lowest_optical_vibration_at_Γ_in_cm⁻¹": 210, "highest_vibration_at_Γ_without_the_longitudinal_shift_in_cm⁻¹": 210}, "structure": {"cell": {"a": 5.163}, "sites": [["K", "4a", 0, 0, 0], ["F", "4b", 0.5, 0.5, 0.5]], "relaxed_in": "LDA", "starting_structure": "a measured one from the Crystallography Open Database"}, "notes_on_the_results": {"notes": ["Optical vibrations at Γ in cm⁻¹: 210 (×3). Its kinetic energy is 67% F and 33% K. In a polar crystal these are the transverse frequencies.", "Each element's frequency in cm⁻¹, if one of its atoms moved in every primitive cell, all in step, with the other atoms held, as a root mean square over sites and directions: K 120 and F 173. That leaves out the forces between an atom and its own copies, the nearest 3.7 Å away, so an atom that moved alone could be far faster. The root mean square of all the frequencies at Γ, with the three acoustic ones as zero, is 149 cm⁻¹."]}, "run_times": {"this_calculation": ["Our DFT code, LDA DFPT Γ-point phonons with their ground state (2 atoms, 7×7×7 k-mesh): 2 s on 4 vCPUs (Intel Xeon)."]}}